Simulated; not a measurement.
{"formula": "LaZn4Ga3", "space_group": "P4/mmm", "property": "Bader charges", "method": {"name": "r²SCAN, with Bader's analysis of the density", "program": "our DFT code", "known_error": "In our tests on over 100 crystals, our DFT code's and VASP's mean charges of an element differed by 0.01 e in the median, and by about 0.3 e at most, in perchlorates, where our DFT code's match a calculation with all the electrons."}, "notes": ["Sites are numbered by element in the order of the structure's list, and are given only where an element's atoms differ by 0.05 e or more.", "A Bader charge is not an oxidation state: in a salt it's usually smaller, and in an alloy it also counts how the atoms share the space.", "Our own script averages the atoms' charges, and gives any maximum of the density on a bond between two like atoms of a non-metal or metalloid to those atoms.", "Electrons between the atoms, as in an electride, count as an atom's unless the density has a maximum there."], "structure": {"cell": {"a": 4.31, "c": 7.975}, "sites": [["La", "1a", 0, 0, 0], ["Zn", "4i", 0, 0.5, 0.3257], ["Ga", "1b", 0, 0, 0.5], ["Ga", "2h", 0.5, 0.5, 0.1538]], "relaxed_in": "r²SCAN", "starting_structure": "a calculated one from the Alexandria database"}, "values": {"mean_charges_e": {"La": 1.46, "Zn": -0.02, "Ga": -0.47}, "charges_of_unlike_sites_e": {"Ga1": -0.32, "Ga2": -0.54}, "mean_basin_volumes_Å3": {"La": 22.8, "Zn": 16.8, "Ga": 19.4}}, "ground_state": {"method": "r²SCAN", "program": "our DFT code", "energy_above_hull_meV_per_atom": 14, "magnetic_order": "none"}, "run_times": {"this_property": ["Our DFT code, r²SCAN single point with Bader charges (8 atoms, 576 k-points): 23 s on 4 vCPUs (AMD EPYC)."]}}